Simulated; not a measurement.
{"formula": "YInTeS", "space_group": "R3m", "property": "one free layer's structure and bands, and the energy to peel it off the crystal", "method": {"name": "r²SCAN+rVV10", "program": "dft", "known_error": "In our tests its exfoliation energies lay within the wide scatter of measurements for three crystals and 35% under the one measurement for a fourth, the gaps of 11 monolayers were on average a fifth narrower than tunnelling spectra give on a substrate (which itself narrows them), and the ionisation energies of three dichalcogenides were within 0.15 eV of the usual values on a substrate, so that with the narrow gaps their affinities came out 0.4 to 0.6 eV too large, while wide-gap BN's ionisation energy was 1.5 eV too small."}, "notes": ["A layer's two faces differ, and the crystal's layers all point one way, so the free layer's energy includes that of the field across it, which the crystal lacks.", "The layer is polar, so its ionisation energies and affinities are for its lower face and then its upper one, by the heights in its structure.", "The layer's values leave out spin–orbit coupling, which can narrow a gap by several tenths of an eV, and move its edges, where they have Te states.", "The layer was relaxed with about 14 Å of vacuum between its images, keeping its symmetry, and wasn't tested for distortions or unstable vibrations. Its cell is converged to about 0.3% by its stress, with any steps made between relaxations in fixed cells.", "The space group and the ground state are the bulk crystal's, as are the sizes of the errors in the later notes, though their warnings about the method hold for the layer too.", "The remaining notes are on the crystal's structure and ground state.", "Without spin–orbit coupling, a narrow gap in r²SCAN+rVV10 of a compound of Sb, Te, Hg or Tl can be too wide as well as too narrow."], "caution": "Some of these results are doubtful; see the notes after them.", "values": {"exfoliation_energy_meV_per_Å2": 25.5, "exfoliation_energy_meV_per_atom": 97, "exfoliation_energy_without_relaxing_the_layer_meV_per_Å2": 30.8, "exfoliation_energy_from_a_better_stacking_meV_per_Å2": 25.8, "layer_band_gap_eV": 2.04, "layer_gap_is_direct": false, "layer_least_direct_gap_eV": 2.61, "layer_valence_top_at": "Γ", "layer_conduction_bottom_at": "M", "layer_ionisation_energy_eV": [5.05, 6.43], "layer_electron_affinity_eV": [3.0, 4.39], "layer_step_in_vacuum_level_eV": 1.39, "layer_magnetic_order": "none", "layer_thickness_between_outermost_nuclei_Å": 5.14, "layer_strain_when_freed_percent": -0.3, "layer_spacing_in_the_crystal_Å": 7.81, "shortest_contact_between_layers_Å": 3.52}, "structure": {"free_layer": {"layer_group_in_its_standard_setting": "p3m1", "cell": {"a": 4.18, "b": 4.18, "gamma": 120.0}, "columns": ["element", "x", "y", "height_Å"], "atoms": [["Y", 0.0, 0.0, 1.482], ["In", 0.3333, 0.6667, -2.57], ["Te", 0.6667, 0.3333, -0.633], ["S", 0.3333, 0.6667, 2.57]], "relaxed_in": "r²SCAN+rVV10"}, "bulk_crystal": {"cell": {"a": 4.193, "c": 23.434}, "sites": [["Y", "3a", 0, 0, 0], ["In", "3a", 0, 0, 0.1602], ["Te", "3a", 0, 0, 0.5811], ["S", "3a", 0, 0, 0.3842]], "relaxed_in": "r²SCAN+rVV10", "starting_structure": "a calculated one from the Alexandria database"}}, "ground_state": {"method": "r²SCAN+rVV10", "program": "dft", "energy_above_hull_meV_per_atom": 113, "magnetic_order": "none"}, "notes_on_the_results": {"notes": ["By an estimate from runs of rigid layers, the crystal would gain 0.3 meV/Å² by sliding its layers to another stacking.", "Where the edges lie is less sure than the gap, since other valleys may come close.", "The layer's gap in HSE06 isn't given, since that is set up only for a layer with a gap of its own whose two faces' vacuum levels differ by under 0.5 eV.", "In the DFT code's r²SCAN+rVV10, with no dipole correction, the layer's gap is 1.75 eV with spin–orbit coupling and 2.05 eV without. Without the dipole correction, the field of the layer's images can move both these results, so neither can be set against the 2.04 eV that it has with that correction.", "The gap with spin–orbit coupling isn't given as a value, since its run lacks a dipole correction.", "The shortest contact between the crystal's layers is In–S, which may be partly a chemical bond, unlike those in the van der Waals crystals of our tests."]}, "run_times": {"this_property": ["r²SCAN+rVV10 single point, 8 runs (4 atoms): from 6 s (36 k-points, cell with vacuum) to 10 s (144 k-points) on 4 vCPUs (Intel Xeon), summing to 66 s.", "r²SCAN+rVV10 relaxation in a fixed cell, 3 runs (4 atoms, 36 k-points, cell with vacuum, 5 steps): 8 to 11 s each on 4 vCPUs (Intel Xeon), summing to 28 s.", "r²SCAN+rVV10 single point with band energies, 4 runs (4 atoms, 36 k-points, cell with vacuum): from 10 s (bands at 20 k-points) to 17 s (bands at 50 k-points) on 4 vCPUs (Intel Xeon), summing to 56 s.", "r²SCAN+rVV10+SOC single point with band energies (4 atoms, 25 k-points, bands at 11 k-points, cell with vacuum): 17 s on 4 vCPUs (Intel Xeon).", "r²SCAN+rVV10+SOC single point with band energies (4 atoms, 25 k-points, with a search for the band edges over many further k-points, cell with vacuum): 6 s on 16 vCPUs (Intel Xeon).", "Together these used 13 vCPU-minutes."]}}